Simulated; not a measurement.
{"formula": "TiVMnCo", "space_group": "P4mm", "property": "relaxed structure and formation energy", "method": {"name": "r²SCAN", "program": "dft", "known_error": "On magnetic metals in our tests, it missed measured formation enthalpies by 0.08 eV per atom and volumes by 2% on average. Its competing phases and elements may have used any of our builds. Put on one zero, their energies agreed within 0.13 meV per atom in nine of ten, but about one magnetic run in fifty ended in another state."}, "notes": ["A learned potential took the relaxation's first steps, and DFT finished it. No distortion of lower symmetry was looked for, except any that an order of spins or orbitals brings, so the crystal may be unstable against one.", "The hull is built from a list of measured and predicted phases of these elements, in the same method. Most of those were relaxed by a learned potential and then loosely by DFT, which in a few left the potential's cell as it was.", "In our tests the cohesive energies of 22 transition metals missed by 0.4 eV per atom on average, and a compound carries its elements' errors in proportion.", "The states at the Fermi level are averaged over about 0.1 eV.", "Our list of phases has no other structure of this formula, so none was compared.", "r²SCAN puts the magnetic metals Cr, Fe and Co too low in energy beside many of their compounds, so one that has been made can seem unstable, most of all where that element is among its competing phases. In our tests, the formation energies of CoSb, Co₂P, Zr₂Co, HfCo₂, FeGe, FeSi and Cr₃Si lay about 0.1 to 0.2 eV per atom above measured ones, but those of Pt's alloys with Cr or Fe (CrPt₃, FePt, FePt₃ and Fe₃Pt) lay about as far below.", "r²SCAN can give a metal moments that are too large, or that the real one lacks, and can choose the wrong order."], "structure": {"cell": {"a": 2.925, "c": 5.809}, "sites": [["Ti", "1a", 0, 0, 0], ["V", "1a", 0, 0, 0.4907], ["Mn", "1b", 0.5, 0.5, 0.2612], ["Co", "1b", 0.5, 0.5, 0.7416]], "relaxed_in": "r²SCAN", "before_relaxation": {"source": "a calculated one from the Alexandria database", "space_group": "P4mm", "cell": {"a": 2.931, "c": 5.828}, "sites": [["Ti", "1a", 0, 0, 0], ["V", "1a", 0, 0, 0.4903], ["Mn", "1b", 0.5, 0.5, 0.2595], ["Co", "1b", 0.5, 0.5, 0.7416]]}}, "values": {"formation_energy_eV_per_atom": -0.204, "energy_above_hull_meV_per_atom": 112, "cohesive_energy_eV_per_atom": 4.53, "band_gap_eV": 0.0, "states_at_fermi_level_per_eV_per_atom": 0.77, "unenhanced_sommerfeld_coefficient_mJ_per_K2_per_mol_of_atoms": 1.8, "density_g_per_cm3": 7.11, "volume_Å3_per_atom": 12.43, "magnetic_order": "ferrimagnetic", "kind_of_order_is_decided_in_this_method": true, "net_moment_μB_per_formula_unit": 1.05, "dimensions_of_bonding": 3, "is_polar": true, "nearest_neighbours_Å": {"V–Mn": 2.46, "V–Co": 2.53, "Ti–Co": 2.56}, "neighbours": {"Ti": "4 Co at 2.56 Å, 4 Mn at 2.57 Å, 2 V at 2.85 and 2.96 Å and 4 Ti at 2.93 Å", "V": "4 Mn at 2.46 Å, 4 Co at 2.53 Å, 2 Ti at 2.85 and 2.96 Å and 4 V at 2.93 Å", "Mn": "4 V at 2.46 Å, 4 Ti at 2.57 Å, 2 Co at 2.79 and 3.02 Å and 4 Mn at 2.93 Å", "Co": "4 V at 2.53 Å, 4 Ti at 2.56 Å, 2 Mn at 2.79 and 3.02 Å and 4 Co at 2.93 Å"}, "lowest_mixture_of_other_formulas": [{"formula": "TiCo", "space_group": "Pm-3m", "share_of_atoms": 0.5, "formation_energy_eV_per_atom": -0.408, "structure_is_from": "the Materials Project"}, {"formula": "VMn", "space_group": "Pm-3m", "share_of_atoms": 0.5, "formation_energy_eV_per_atom": -0.224, "structure_is_from": "the Materials Project"}], "energy_above_that_mixture_meV_per_atom": 112}, "notes_on_the_results": {"notes": ["The formation energy is relative to ω-Ti (lower in r²SCAN than its usual form), bcc V, antiferromagnetic δ-Mn (lower in r²SCAN than its usual form) and ferromagnetic fcc Co (lower in r²SCAN than its usual form)."]}, "run_times": {"relaxation_and_ground_state": ["The learned potential PET-OMat, first guess at the structure, which DFT may not use (4 atoms): 13 s on 4 vCPUs (AMD EPYC).", "r²SCAN single point, 4 runs (4 atoms, spin-polarised): from 21 s (192 k-points) to 42 s (800 k-points, light settings) on 4 vCPUs (AMD EPYC), summing to 2.3 min.", "r²SCAN relaxation, 3 runs (4 atoms, spin-polarised): from 25 s (810 k-points, 6 steps) to 38 s (648 k-points, 13 steps) on 4 vCPUs (AMD EPYC), summing to 97 s.", "r²SCAN relaxation, 6 runs (spin-polarised): from 14 s (8 atoms, 392 k-points, 5 steps) to 35 s (4 atoms, 4,096 k-points, 6 steps) on 16 vCPUs (AMD EPYC), summing to 2.4 min.", "r²SCAN single point, 21 runs (light settings): from 10 s (4 atoms, 968 k-points) to 40 s (8 atoms, 400 k-points, spin-polarised) on 4 vCPUs (AMD EPYC), summing to 8.0 min.", "r²SCAN single point (8 atoms, 2,048 k-points, spin-polarised): 15 s on 16 vCPUs (AMD EPYC).", "r²SCAN single point with band energies (4 atoms, 4,096 k-points, bands at 364 k-points, spin-polarised): 19 s on 16 vCPUs (AMD EPYC).", "Together these used 95 vCPU-minutes."]}}